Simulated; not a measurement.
{"formula": "Sr5In2", "space_group": "Ibam", "property": "electric field gradients and quadrupole couplings", "method": {"name": "r²SCAN", "program": "dft", "known_error": "In our tests on 74 crystals, 83 quadrupole couplings of various elements lay typically 10% from the measured ones, and within 25% four times in five, though small ones can be far off."}, "notes": ["The gradients are for atoms at rest. Vzz is the tensor's principal value of largest size. A coupling is the size of eQVzz/h, for the isotope's tabulated quadrupole moment Q (Stone, IAEA, INDC(NDS)-0833, 2021). A site's number counts its element's sites in the structure's order.", "Spin–orbit coupling is left out, which can move the gradients at and beside In. In our tests it moved some heavy elements' by next to nothing, and Bi's in Bi₂Se₃ by over half."], "caution": "Some of these results are doubtful; see the notes after them.", "structure": {"cell": {"a": 8.429, "b": 17.227, "c": 7.789}, "sites": [["Sr", "4a", 0, 0, 0.25], ["Sr", "8g", 0, 0.2323, 0.25], ["Sr", "8j", 0.1463, 0.4178, 0], ["In", "8j", 0.2481, 0.6224, 0]], "relaxed_in": "r²SCAN", "starting_structure": "a calculated one from the Alexandria database"}, "values": {"sites": {"Sr1": {"Vzz_1e21_V_per_m2": -1.45, "asymmetry": 0.64, "isotope": "87Sr", "quadrupole_coupling_size_MHz": 10.7, "highest_NQR_line_MHz": 1.72}, "Sr2": {"Vzz_1e21_V_per_m2": -1.66, "asymmetry": 0.82, "isotope": "87Sr", "quadrupole_coupling_size_MHz": 12.2, "highest_NQR_line_MHz": 1.93}, "Sr3": {"Vzz_1e21_V_per_m2": 3.53, "asymmetry": 0.27, "isotope": "87Sr", "quadrupole_coupling_size_MHz": 26.0, "highest_NQR_line_MHz": 4.31}, "In": {"Vzz_1e21_V_per_m2": 0.61, "asymmetry": 0.63, "Vzz_axis": "at 13° to its shortest bond (to Sr)", "isotope": "115In", "quadrupole_coupling_size_MHz": 11.3, "highest_NQR_line_MHz": 1.82}}}, "ground_state": {"method": "r²SCAN", "program": "dft", "energy_above_hull_meV_per_atom": 15, "magnetic_order": "none"}, "notes_on_the_results": {"notes": ["At In, a coarser mesh of k-points changes the gradient by 20%.", "By Löwdin's projections, In's p orbital along the axis of Vzz holds 0.89 electrons, and the two across it 0.93 each on average. These counts move charge from anions to cations, so they compare only between sites with like neighbours, and to about 0.03 electron. In our tests an imbalance of under 0.2 electron followed the gradient poorly.", "At Sr1, Sr2 and Sr3, a coarser mesh of k-points may change the gradient by up to a quarter, or by 0.04 × 10²¹ V/m² where it is small.", "Where the asymmetry is near 1, Vzz's sign and axis say little."]}, "run_times": {"this_property": ["r²SCAN single point with electric field gradients, 2 runs (14 atoms): 14 s (160 k-points) and 24 s (360 k-points) on 16 vCPUs (AMD EPYC).", "r²SCAN single point (14 atoms, 160 k-points): 15 s on 16 vCPUs (AMD EPYC).", "Together these used 14 vCPU-minutes."]}}